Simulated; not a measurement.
{"formula": "Na3Ag2IrO6", "space_group": "C2/m", "property": "magnetic ground state among collinear orders", "method": {"name": "r²SCAN", "program": "dft", "known_error": "On oxides and halides that come out as metals without a U in our tests, it told rightly whether a magnet has a net moment or is an antiferromagnet in 25 of 44, and gave moments to 32 of 38 that have no magnetic order. Its competing phases and elements may have used any of our builds. Put on one zero, their energies agreed within 0.13 meV per atom in nine of ten, but about one magnetic run in fifty ended in another state."}, "notes": ["The moments are spins alone, and a site's is that within a sphere whose radius is about 0.4 of its atom's shortest bond. That holds only a third to three quarters of a 4d or 5d ion's spin.", "A label such as O2 counts that element's sites, in the structure's order.", "The values with spin–orbit coupling rest on a further run, with no atom moved and the spins started along c. All the others leave it out.", "Without a U, r²SCAN can turn an insulating oxide or halide with moments into a metal.", "The magnetic orders were compared without spin–orbit coupling, which is strong on Ir, and can change which is lowest.", "r²SCAN can give a metal moments that are too large, or that the real one lacks, and can choose the wrong order."], "caution": "Some of these results are doubtful; see the notes after them.", "structure": {"cell": {"a": 6.034, "b": 9.614, "c": 5.678, "beta": 114.71}, "sites": [["Na", "2a", 0, 0, 0], ["Na", "4g", 0, 0.3268, 0], ["Ag", "4h", 0, 0.1666, 0.5], ["Ir", "2d", 0, 0.5, 0.5], ["O", "4i", 0.2899, 0, 0.6837], ["O", "8j", 0.2029, 0.3564, 0.7306]], "relaxed_in": "r²SCAN", "starting_structure": "a calculated one, made by putting other elements into a structure from the Materials Project or the Crystallography Open Database and relaxing it with the learned potential PET-OMat"}, "values": {"magnetic_order": "antiferromagnetic", "kind_of_order_is_decided_in_this_method": true, "net_moment_μB_per_formula_unit": 0.0, "site_moments_μB": {"Ag": [0.14, -0.14], "Ir": [0.99, -0.99], "O2": [0.23, -0.23]}, "with_spin_orbit": {"sizes_of_spin_moments_μB": {"Ir": 0.9, "O": {"from": 0.01, "to": 0.21}}}, "without_it_on_the_same_k_points": {"sizes_of_spin_moments_μB": {"Ir": 0.99, "O": {"from": 0.02, "to": 0.22}}}, "list_of_orders": [{"order": "the ground state's order (spins opposed in all of the Ir–Ir pairs at 5.65 Å and all at 5.73 Å)", "energy_meV_per_magnetic_atom": -54}, {"order": "spins opposed in half of the Ir–Ir pairs at 5.65 Å and all at 5.73 Å", "energy_meV_per_magnetic_atom": -50}, {"order": "spins opposed in half of the Ir–Ir pairs at 5.65 Å and none at 5.73 Å", "energy_meV_per_magnetic_atom": -48}, {"order": "spins opposed in all of the Ir–Ir pairs at 5.65 Å and none at 5.73 Å", "energy_meV_per_magnetic_atom": -47}, {"order": "parallel spins", "energy_meV_per_magnetic_atom": 0}]}, "ground_state": {"method": "r²SCAN", "program": "dft", "energy_above_hull_meV_per_atom": 56}, "notes_on_the_results": {"notes": ["By their coarse meshes of k-points, the list's energies can be several meV off.", "Spins are opposed in all of the Ir–Ir pairs at 5.68 Å and in none at 6.03 Å.", "This is the lowest state found from 15 collinear starts. The list's distances and energies, per Ir, are from rougher runs with fewer k-points, on the structure relaxed from parallel spins. With the two compared states relaxed and with the full k-points, this state lies 75 meV per Ir below parallel spins. The list leaves out further states, from −6.9 up."]}}